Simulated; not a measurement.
{"material": "P4/mmm CoPt(001) on Im-3m Fe(100)", "family": "joints between two conductors", "design": {"substrate": "Fe", "film": "CoPt", "fit": 1}, "method": "One abrupt interface between two stoichiometric slabs in vacuum, at 0 K, with the film strained to the substrate. Indices are on the axes of each space group's standard setting. Each crystal was relaxed beforehand in r²SCAN+rVV10 in VASP. The learned potential PET-MAD ranked its faces and endings, and with D3 chose the arrangement, and but for magnetic metals and some other magnets set the film's thinning and inner displacements and each slab's far face, which DFT holds as they are. r²SCAN+rVV10 in our DFT code (PAW, 480 eV, dipole correction) relaxed up to 6 Å on each side of the interface, and the same atoms of each slab alone, for up to three pairs of endings. The values are those of the pair with the highest work of separation less the cost of its two cuts, which is the potential's less what the bare slabs gain in DFT.", "check_against_measurements": {"summary": "The works were compared with published values for 30 pairs. The 6 pairs of solid elements, whose values rest on estimated surface energies, were 0.27 J/m² off (root mean square), but the 24 of a metal on a carbide, nitride or boride, mostly measured as liquid drops and then raised by 28% (the median by which the solid metals' calculated surface energies exceed their liquids' measured surface tensions), were 1.3 J/m² too high on average, and their differences hardly beat predicting none (1.15 against 1.26 J/m²). The work functions of 41 faces, nearly all of elements, were 0.31 eV off, and 0.11 eV too low on average. Works between other compounds, and the distance, are unchecked. About a fifth of the library was added after this comparison: most of its magnets, ordered alloys and semimetals, every crystal of over 24 atoms, and those with Pr, Nd or a noble gas.", "properties": {"work of separation": {"bar": "missed, with an error in a change of 1.18 J/m², against a bar of 0.45 and 1.44 for predicting no change", "least_change_taken_as_resolved": "1.45 J/m²"}, "contact potential": {"bar": "missed, with an error in a change of 0.41 eV, against a bar of 0.30 and 0.82 for predicting no change", "least_change_taken_as_resolved": "0.45 eV"}}}, "warnings": ["Nothing tests how far the two crystals would react in time, or whether this interface could be grown. Other faces, endings or oxygen contents can give very different values."], "substrate": {"formula": "Fe", "space_group": "Im-3m", "lattice_lengths_A": [2.855, 2.855, 2.855], "face": "(100)", "cells_in_the_ending": 1, "outer_planes_before_relaxing": "Fe, Fe at 1.4 Å, Fe at 2.9 Å", "bare_work_function_eV": 3.84}, "film": {"formula": "CoPt", "space_group": "P4/mmm", "lattice_lengths_A": [2.672, 2.672, 3.711], "face": "(001)", "cells_in_the_ending": 1, "outer_planes_before_relaxing": "Co, Pt at 1.9 Å", "on_the_relaxed_bare_face": "each element's outermost atom lies at a depth of 0.0 Å for Co and 1.9 Å for Pt", "note": "The lattice lengths are the unstrained crystal's, and the bare levels the strained film's.", "bare_work_function_eV": 4.72}, "fit": "5 cells of CoPt(001) on 4 of Fe(100), with [2-10] along [001], in 32.6 Å² and 76 atoms; the film is strained by −4.4% and −4.4% in the plane and +4.9% along its normal", "values": {"work_of_separation_J_per_m2": 4.34, "shortest_distance_across_A": 2.28, "contact_potential_eV": 0.89}, "standard_errors": {}, "definitions": {"work_of_separation_J_per_m2": "The energy to part the interface into two relaxed slabs, with the film still strained.", "shortest_distance_across_A": "The shortest distance between an atom of the substrate and one of the film.", "contact_potential_eV": "The film's work function less the substrate's, on the bare faces that join."}, "search": ["the learned potential PET-MAD, with D3's dispersion, relaxed 32 placings of 2 pairs of endings, and has a work of separation of 5.86 J/m² for this one", "CoPt ends, before relaxing and in one cell of its face, in Co, Pt at 1.9 Å", "the potential has no spin, and was given Cr in place of Fe and Ni in place of Co", "in the search, ferromagnetic Fe kept its bulk's structure throughout", "in the search, ferromagnetic CoPt kept its bulk's structure throughout"], "other_endings": ["in the same DFT with CoPt ending in Pt, Co at 1.9 Å, which ranks 0.34 J/m² behind: contact potential +1.37 eV and work of separation 3.97 J/m², with a bare work function of 5.20 eV for CoPt and Pt–Fe nearest across (its joined cell's furthest atom, of Pt, moved 0.58 Å; less sure, for an unsettled relaxation)"], "bonding": "shortest distance across 2.28 Å (Co–Fe, the film's atom first); contacts within 1.17 times their covalent radii and 0.7 Å of both atoms' shortest: Co–Fe 36.8 per nm² at 2.28–2.57 Å", "structure": {"cell_A": [[5.71, 0.0, 0.0], [0.0, 5.71, 0.0], [0.0, 0.0, 40.32]], "symbols": "Fe Fe Fe Fe Fe Fe Fe Fe Fe Fe Fe Fe Fe Fe Fe Fe Fe Fe Fe Fe Fe Fe Fe Fe Fe Fe Fe Fe Fe Fe Fe Fe Fe Fe Fe Fe Pt Co Pt Co Pt Co Pt Co Pt Co Pt Co Pt Co Pt Co Pt Co Pt Co Pt Co Pt Co Pt Co Pt Co Pt Co Pt Co Pt Co Pt Co Pt Co Pt Co", "substrate_atoms": 36, "positions_from_the_learned_potential_A": [[0.0, 0.0, 6.68], [1.43, 1.43, 8.11], [0.0, 0.0, 9.54], [1.43, 1.43, 10.96], [0.0, 0.0, 12.39], [1.43, 1.43, 13.82], [0.0, 0.0, 15.25], [1.43, 1.43, 16.67], [0.0, 0.0, 18.1], [0.0, 2.86, 6.68], [1.43, 4.28, 8.11], [0.0, 2.86, 9.54], [1.43, 4.28, 10.96], [0.0, 2.86, 12.39], [1.43, 4.28, 13.82], [0.0, 2.86, 15.25], [1.43, 4.28, 16.67], [0.0, 2.86, 18.1], [2.86, 0.0, 6.68], [4.28, 1.43, 8.11], [2.86, 0.0, 9.54], [4.28, 1.43, 10.96], [2.86, 0.0, 12.39], [4.28, 1.43, 13.82], [2.86, 0.0, 15.25], [4.28, 1.43, 16.67], [2.86, 0.0, 18.1], [2.86, 2.86, 6.68], [4.28, 4.28, 8.11], [2.86, 2.86, 9.54], [4.28, 4.28, 10.96], [2.86, 2.86, 12.39], [4.28, 4.28, 13.82], [2.86, 2.86, 15.25], [4.28, 4.28, 16.67], [2.86, 2.86, 18.1], [2.04, 3.05, 33.64], [2.61, 4.76, 31.69], [2.04, 3.05, 29.75], [2.61, 4.76, 27.8], [2.04, 3.05, 25.85], [2.61, 4.76, 23.91], [2.04, 3.05, 21.96], [2.61, 4.76, 20.02], [3.18, 0.77, 33.64], [3.75, 2.48, 31.69], [3.18, 0.77, 29.75], [3.75, 2.48, 27.8], [3.18, 0.77, 25.85], [3.75, 2.48, 23.91], [3.18, 0.77, 21.96], [3.75, 2.48, 20.02], [5.46, 1.91, 33.64], [0.33, 3.62, 31.69], [5.46, 1.91, 29.75], [0.33, 3.62, 27.8], [5.46, 1.91, 25.85], [0.33, 3.62, 23.91], [5.46, 1.91, 21.96], [0.33, 3.62, 20.02], [0.9, 5.33, 33.64], [1.47, 1.34, 31.69], [0.9, 5.33, 29.75], [1.47, 1.34, 27.8], [0.9, 5.33, 25.85], [1.47, 1.34, 23.91], [0.9, 5.33, 21.96], [1.47, 1.34, 20.02], [4.32, 4.19, 33.64], [4.89, 0.19, 31.69], [4.32, 4.19, 29.75], [4.89, 0.19, 27.8], [4.32, 4.19, 25.85], [4.89, 0.19, 23.91], [4.32, 4.19, 21.96], [4.89, 0.19, 20.02]], "relaxed_positions_A": [[0.0, 0.0, 6.68], [1.43, 1.43, 8.11], [0.0, 0.0, 9.54], [1.43, 1.43, 10.96], [0.0, 0.0, 12.39], [1.43, 1.42, 13.82], [0.01, -0.02, 15.25], [1.43, 1.42, 16.69], [0.22, -0.16, 18.19], [0.0, 2.86, 6.68], [1.43, 4.28, 8.11], [0.0, 2.86, 9.54], [1.43, 4.28, 10.96], [0.0, 2.86, 12.39], [1.43, 4.28, 13.82], [-0.01, 2.84, 15.24], [1.43, 4.27, 16.63], [-0.13, 2.63, 18.18], [2.86, 0.0, 6.68], [4.28, 1.43, 8.11], [2.86, 0.0, 9.54], [4.28, 1.43, 10.96], [2.86, 0.0, 12.39], [4.28, 1.42, 13.82], [2.87, 0.0, 15.24], [4.28, 1.42, 16.63], [3.01, 0.2, 18.2], [2.86, 2.86, 6.68], [4.28, 4.28, 8.11], [2.86, 2.86, 9.54], [4.28, 4.28, 10.96], [2.86, 2.86, 12.39], [4.28, 4.28, 13.82], [2.85, 2.87, 15.24], [4.28, 4.28, 16.74], [2.65, 2.98, 18.2], [2.02, 3.08, 33.65], [2.59, 4.8, 31.7], [2.02, 3.08, 29.75], [2.59, 4.8, 27.81], [2.02, 3.08, 25.86], [2.59, 4.79, 23.92], [2.02, 3.07, 21.99], [2.58, 4.65, 20.06], [3.17, 0.8, 33.65], [3.74, 2.51, 31.7], [3.17, 0.8, 29.75], [3.74, 2.51, 27.81], [3.17, 0.8, 25.86], [3.74, 2.51, 23.92], [3.15, 0.8, 22.0], [3.89, 2.5, 20.05], [5.45, 1.94, 33.65], [0.31, 3.66, 31.7], [5.45, 1.94, 29.75], [0.31, 3.66, 27.81], [5.45, 1.94, 25.86], [0.32, 3.66, 23.92], [5.46, 1.95, 21.99], [0.33, 3.83, 20.06], [0.88, 5.37, 33.65], [1.45, 1.37, 31.7], [0.88, 5.37, 29.75], [1.45, 1.37, 27.81], [0.88, 5.37, 25.86], [1.45, 1.37, 23.93], [0.88, 5.38, 22.0], [1.43, 1.4, 19.8], [4.31, 4.23, 33.65], [4.88, 0.23, 31.7], [4.31, 4.23, 29.75], [4.88, 0.23, 27.81], [4.31, 4.23, 25.86], [4.87, 0.24, 23.92], [4.31, 4.23, 22.0], [4.72, 0.24, 20.07]], "largest_force_eV_per_A": 0.038}, "run_times": ["structure search with the learned potential PET-MAD and D3 (76 atoms): 77 s on 16 vCPUs (AMD EPYC).", "r²SCAN+rVV10 relaxation of a slab in our DFT code, 8 runs (36 to 76 atoms): 114 to 4,056 s each on 16 vCPUs (AMD EPYC, Intel Xeon).", "r²SCAN+rVV10 single point of a slab in our DFT code, 5 runs (36 to 76 atoms): 105 to 2,516 s each on 16 vCPUs (Intel Xeon)."]}